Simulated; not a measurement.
{"formula": "Ca6GeO8", "space_group": "Fm-3m", "property": "band gap under pressure", "method": {"name": "r²SCAN, from cells of slightly less and more volume with the shape and atoms relaxed, at 0 K", "program": "dft", "known_error": "In our tests of r²SCAN on nine mostly stiff crystals without moments, the gap's dE/d ln V was on average 1.0 eV from the measured one and its dE/dP 7 meV per GPa, though a soft crystal's error per GPa can be many times that."}, "notes": ["The remaining notes are on the crystal's structure and ground state.", "The gap in r²SCAN is typically 20 to 30% too narrow, by our tests."], "values": {"gap_slope_with_pressure_meV_per_GPa": 33.4, "gap_slope_with_log_volume_eV": -3.87, "least_direct_gap_slope_with_log_volume_eV": -3.41, "hydrostatic_bulk_modulus_GPa": 116}, "structure": {"cell": {"a": 9.4}, "sites": [["Ca", "24d", 0, 0.25, 0.25], ["Ge", "4a", 0, 0, 0], ["O", "8c", 0.25, 0.25, 0.25], ["O", "24e", 0.2092, 0, 0]], "relaxed_in": "r²SCAN", "starting_structure": "a calculated one from the Alexandria database"}, "ground_state": {"method": "r²SCAN", "program": "dft", "energy_above_hull_meV_per_atom": 71, "band_gap_eV": 3.24, "magnetic_order": "none"}, "notes_on_the_results": {"notes": ["With 2% less and more volume (steps of 0.02 in ln V), and the shape and atoms relaxed, the pressure changes by +2.41 and −2.22 GPa, which is a bulk modulus of 116 GPa.", "The r²SCAN gap changes by +77 meV when squeezed and by −78 meV when stretched, so dE/d ln V is −3.87 eV and dE/dP is 33.4 meV per GPa.", "The least direct gap changes by +68 meV when squeezed and by −68 meV when stretched, so its dE/d ln V is −3.41 eV and its dE/dP is 29.4 meV per GPa."]}, "run_times": {"this_property": ["r²SCAN relaxation in a fixed cell, 3 runs (15 atoms, 6×6×6 k-mesh): from 7 s (1 step) to 9 s (3 steps) on 16 vCPUs (AMD EPYC), summing to 23 s.", "r²SCAN single point with band energies, 3 runs (15 atoms, 4×4×4 k-mesh, bands at 22 k-points): 10 s each on 4 vCPUs (AMD EPYC), summing to 30 s.", "Together these used 8.1 vCPU-minutes."]}}